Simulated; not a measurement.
{"formula": "AuSbOSe", "space_group": "P2_1", "property": "Mössbauer parameters", "of": {"nucleus": "121Sb"}, "method": {"name": "r²SCAN", "program": "dft", "known_error": "In our tests its isomer shifts missed 16 measured ones by 0.5 mm/s on average, and its quadrupole couplings missed 83 measured ones of various elements, three of them Sb's, by 10% in the median."}, "notes": ["The parameters are for atoms at rest. Velocities are for the γ ray of 37.13 keV. The coupling is eQVzz, for the ground level's tabulated quadrupole moment Q of −543 mb (Stone, IAEA, INDC(NDS)-0833, 2021). A site's number counts its element's sites in the structure's order.", "The isomer shift is against InSb, from the density at the nucleus by a straight line that is fitted to the measured shifts of 16 sites. In our tests that line put InSb itself at +0.47 mm/s, and not at zero. How well it ranks similar crystals hasn't been tested.", "Spin–orbit coupling is left out, which can move the gradients at and beside Au and Sb. In our tests it moved some heavy elements' by next to nothing, and Bi's in Bi₂Se₃ by over half.", "The remaining notes are on the crystal's structure and ground state.", "In our tests on compounds of Rh, Ir, Pd, Pt or Au with oxygen or a halogen, the gap in r²SCAN was typically 30 to 50% narrower than HSE06's, which may itself be too wide."], "caution": "The crystal's structure or ground state is in some doubt; see the notes after the results.", "structure": {"cell": {"a": 6.446, "b": 5.356, "c": 12.142, "beta": 101.49}, "sites": [["Au", "2a", 0.1496, 0, 0.4933], ["Au", "2a", 0.3845, 0.795, 0.3032], ["Sb", "2a", 0.1013, 1.1035, 0.8211], ["Sb", "2a", 0.4625, 1.0793, 0.0779], ["O", "2a", 0.3275, 0.8419, 0.9528], ["O", "2a", 0.3009, 0.3205, 0.932], ["Se", "2a", -0.0539, 0.5328, 0.7095], ["Se", "2a", 0.3511, 0.9709, 0.6841]], "relaxed_in": "r²SCAN", "starting_structure": "a calculated one from the Open Quantum Materials Database"}, "values": {"sites": {"Sb1": {"isomer_shift_mm_per_s": -5.26, "quadrupole_coupling_mm_per_s": 12.42, "Vzz_1e21_V_per_m2": -28.3, "asymmetry": 0.36, "Vzz_axis": "at 69° to its shortest bond (to O)"}, "Sb2": {"isomer_shift_mm_per_s": -4.08, "quadrupole_coupling_mm_per_s": 12.42, "Vzz_1e21_V_per_m2": -28.3, "asymmetry": 0.75, "Vzz_axis": "at 59° to its shortest bond (to O)"}}, "mean_isomer_shift_mm_per_s": -4.67}, "ground_state": {"method": "r²SCAN", "program": "dft", "energy_above_hull_meV_per_atom": 104, "magnetic_order": "none"}, "notes_on_the_results": {"notes": ["By Löwdin's projections, Sb1's valence shell holds 1.82 s and 2.25 p electrons, of which the p orbital along the axis of Vzz holds 0.95 electrons, and the two across it 0.65 each on average; Sb2's valence shell holds 1.72 s and 1.92 p electrons, of which the p orbital along the axis of Vzz holds 0.86 electrons, and the two across it 0.53 each on average. These counts move charge from anions to cations, so they compare only between sites with like neighbours, and to about 0.03 electron. In our tests such counts followed large changes of a gradient, but not always those of about 10%. In a few test crystals an s electron was worth about −19 mm/s of shift, and a p electron +1.", "The remaining notes are on the crystal's structure and ground state.", "The crystal's relaxation moved far from the starting structure."]}, "run_times": {"this_property": ["r²SCAN single point with electric field gradients (16 atoms, 105 k-points): 19 s on 16 vCPUs (AMD EPYC).", "r²SCAN single point (16 atoms, 105 k-points): 26 s on 16 vCPUs (AMD EPYC).", "Together these used 12 vCPU-minutes."]}}